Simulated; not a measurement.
{"formula": "TaOF3", "space_group": "Cmcm", "property": "band gap under pressure", "method": {"name": "r²SCAN+rVV10, from cells of slightly less and more volume with the shape and atoms relaxed, at 0 K", "program": "dft", "known_error": "In our tests of r²SCAN on nine mostly stiff crystals without moments, the gap's dE/d ln V was on average 1.0 eV from the measured one and its dE/dP 7 meV per GPa, though a soft crystal's error per GPa can be many times that."}, "notes": ["Its molecules, chains or layers are only weakly bound to one another, so the modulus, and any slope per GPa, is rough.", "The slopes leave out spin–orbit coupling, which can change them.", "The remaining notes are on the crystal's structure and ground state.", "In a wide-gap oxide of Ti, V, Nb, Ta, Mo or W, the gap in r²SCAN+rVV10 is typically 0 to 15% below the measured edge of absorption, by our tests."], "caution": "Some of these results are doubtful; see the notes after them.", "structure": {"cell": {"a": 8.191, "b": 5.57, "c": 5.6}, "sites": [["Ta", "4c", 0, 0.2239, 0.25], ["O", "4a", 0, 0, 0], ["F", "4b", 0, 0.5, 0], ["F", "8g", 0.2245, 0.2899, 0.25]], "relaxed_in": "r²SCAN+rVV10", "starting_structure": "a calculated one from the Open Quantum Materials Database"}, "values": {"gap_slope_with_pressure_meV_per_GPa": -4.7, "gap_slope_with_log_volume_eV": 0.2, "least_direct_gap_slope_with_log_volume_eV": 0.2, "hydrostatic_bulk_modulus_GPa": 43.2}, "ground_state": {"method": "r²SCAN+rVV10", "program": "dft", "energy_above_hull_meV_per_atom": 0, "band_gap_eV": 3.78, "band_gap_with_spin_orbit_eV": 3.74, "magnetic_order": "none"}, "notes_on_the_results": {"notes": ["With 2% less and more volume (steps of 0.02 in ln V), and the shape and atoms relaxed, the pressure changes by +0.96 and −0.77 GPa, which is a bulk modulus of 43.2 GPa. Each 1% of volume changes a by 0.84%, b by 0.10% and c by 0.06%.", "The r²SCAN+rVV10 gap changes by −5 meV when squeezed and by +4 meV when stretched, so dE/d ln V is 0.20 eV and dE/dP is −4.7 meV per GPa.", "The gap stays direct, so the least direct gap has nearly the same slope.", "A slope of under 1 eV in the volume is within the method's error, so even its sign is unsure."]}, "run_times": {"this_property": ["r²SCAN+rVV10 relaxation in a fixed cell, 6 runs (10 atoms, 300 k-points): from 6 s (1 step) to 12 s (5 steps) on 16 vCPUs (AMD EPYC), summing to 58 s.", "r²SCAN+rVV10 single point with band energies, 3 runs (10 atoms, 72 k-points, bands at 52 k-points): 10 to 14 s each on 4 vCPUs (AMD EPYC), summing to 36 s.", "Together these used 18 vCPU-minutes."]}}